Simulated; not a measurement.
{"formula": "SrCa2SnSe4", "space_group": "P2/m", "property": "lattice thermal conductivity", "of": {"temperature_K": 600}, "method": {"name": "the phonons' Boltzmann equation with three-phonon, four-phonon and isotope scattering, and wave-like tunnelling between branches, on forces from r²SCAN+rVV10", "program": "The DFT code, phono3py 4.13 and FourPhonon 1.3, with our own scripts for the force constants", "known_error": "In our tests near 300 K, some in PBEsol, crystals that were too anharmonic for this method or had imaginary modes came out at 0.3 to 4 times the measured value."}, "notes": ["Sr and Ca are ordered here on sites with like surroundings, over which a real sample may mix them at random. The conductivity is the ordered model's. Scattering by disorder is left out, so the disordered alloy's may be several times lower, above all where it mixes unlike masses.", "An element's sites are numbered in the order in which the structure lists them.", "Wavevectors q are in the reciprocal axes of the conventional cell.", "The values leave out spin–orbit coupling.", "The remaining notes are on the crystal's structure and ground state.", "The gap in r²SCAN+rVV10 is typically 20 to 30% too narrow, by our tests."], "caution": "Some of these results are doubtful; see the notes after them.", "values": {"conductivity_W_per_m_K": null}, "structure": {"cell": {"a": 7.366, "b": 4.256, "c": 7.42, "beta": 109.37}, "sites": [["Sr", "1a", 0, 0, 0], ["Ca", "1f", 0, 0.5, 0.5], ["Ca", "1g", 0.5, 0, 0.5], ["Sn", "1e", 0.5, 0.5, 0], ["Se", "2m", 0.2496, 0, 0.7401], ["Se", "2n", 0.2567, 0.5, 0.2617]], "relaxed_in": "r²SCAN+rVV10", "starting_structure": "a calculated one from the Alexandria database"}, "ground_state": {"method": "r²SCAN+rVV10", "program": "dft", "energy_above_hull_meV_per_atom": 42, "magnetic_order": "none"}, "notes_on_the_results": {"notes": ["The conductivity isn't settled, since at 600 K the calculated widths of its phonons are on average 11.2% of their frequencies, and we trust this perturbation theory only up to 8%. Without four-phonon scattering, whose calculated rates are unsure once they are so high, the mean width would be 6.0%. The fitted force constants give no imaginary phonon.", "The solution itself came to 0.99 W/(m K), as a mean over directions. That and the figures below may be far off, and count as no values. In our tests, crystals that were too anharmonic mostly came out at 0.4 to 0.9 times their measured conductivities, but CuI at 4 times. The force constants were fitted to the forces in 178 randomly displaced supercells, with Born charges found by perturbation theory with r²SCAN.", "By direction, the solution came to 0.95 W/(m K) along a, 1.06 along b and 0.98 along c.", "The heat capacity is 1.50 MJ/(m³ K). In displacements as large as classical thermal motion's, the cubic forces are 28% of the harmonic ones. The strongest bonds set that figure, which says little of a loosely held atom. Over all the modes, most of which carry little heat, the phonons' widths are on average 11.2% of their frequencies, and would be 6.0% without four-phonon scattering. Four-phonon collisions make 27% of the scattering of those that carry the heat.", "Half of the heat is carried by phonons below 43 cm⁻¹, and nine tenths below 140, in a spectrum that reaches 251. Half is carried by free paths of over 5.8 nm, in modes that hold 1.0% of the heat capacity. Half is carried by phonons that are faster than 2.1 km/s, and half by those that live longer than 2.4 ps. These medians follow whichever modes still carry the heat, so more scattering can raise them.", "By frequency, in steps of 20 cm⁻¹ from zero, the shares of the heat are 20, 27, 12, 8, 8, 7, 8, 3, 1 and 2%, with 4% above 200. By branch, counted from the lowest at each wavevector, the first 6 carry 32, 17, 13, 3, 2 and 3%, and the other 18 together 30%.", "These are the 8 modes with the largest shares of the heat on this mesh of 1,377 wavevectors, each with its number of equivalent wavevectors, its frequency, speed and lifetime, and their joint share: branch 1 at q = (0, 1/17, 0), ×2, 10 cm⁻¹, 2.1 km/s, 130 ps, 4.1%; branch 1 at q = (1/9, 1/17, 0), ×4, 16 cm⁻¹, 2.2 km/s, 57 ps, 3.4%; branch 1 at q = (0, 1/17, 1/9), ×4, 16 cm⁻¹, 2.2 km/s, 47 ps, 2.9%; branch 1 at q = (1/9, 0, −1/9), ×2, 13 cm⁻¹, 2.1 km/s, 70 ps, 2.4%; branch 2 at q = (1/9, 0, −1/9), ×2, 13 cm⁻¹, 2.1 km/s, 66 ps, 2.4%; branch 3 at q = (0, 0, 1/9), ×2, 22 cm⁻¹, 4.2 km/s, 15 ps, 2.0%; branch 3 at q = (1/9, 0, 0), ×2, 22 cm⁻¹, 4.2 km/s, 12 ps, 1.7%; branch 3 at q = (0, 1/17, 0), ×2, 20 cm⁻¹, 4.4 km/s, 8.4 ps, 1.1%. The modes nearest Γ also stand for the longer waves that the mesh misses, so their shares, and those of the lowest frequencies, depend on the mesh. The four-phonon rates are sampled at random, so the lifetime and share of a mode that is scattered mostly that way can be far off.", "It would be 36% higher without four-phonon scattering, the same with one isotope of each element, and the same by relaxation times, which treat every collision as resisting the flow. Tunnelling between modes gives 33% of it, or 0.33 W/(m K), which is left out of the shares of the heat above. Our own correction for the longest sound waves, which phono3py's mesh samples poorly, gives 8% of the conductivity. In grains of 100 nm, whose walls scatter every phonon, it is 0.87 W/(m K), or 88% as much. That includes 0.33 W/(m K) of tunnelling, which was calculated again with the walls' scattering added to the modes' widths. Of the heat in those grains, tunnelling aside, half is carried below 59 cm⁻¹ and nine tenths below 149, and the lowest three branches carry 53%. With tunnelling, the conductivity within such a grain is 0.83 W/(m K) along a, 0.91 along b and 0.86 along c. Tunnelling isn't calculated again for the mean values without four-phonon scattering and with one isotope of each element, but is held at 0.33 W/(m K).", "By the fitted force constants, the lowest optical mode at Γ is 46 cm⁻¹, moving the atoms mostly along b, with 79% of its kinetic energy on Sn and 17% on Se (13% on Se1); and the lowest mode of the waves that double the cell, at q = (0, 1/2, 0), is 29 cm⁻¹, with 84% of its kinetic energy on Sn and 15% on Se (13% on Se1). Under 40 cm⁻¹ the fit can be off by tens of cm⁻¹, and can hide a weak instability. A mode can be low because its atoms are heavy, so these shares needn't show which atom is held most loosely.", "At 600 K its phonons are strongly damped. Heat then also shifts their frequencies, which is left out, and can change the value by a third or more.", "A separate calculation of its harmonic spectrum, by frozen waves, found no imaginary mode at its own wavevectors."]}, "run_times": {"this_property": ["Drawing of randomly displaced supercells: 2 s on 4 vCPUs (AMD EPYC).", "r²SCAN+rVV10 single point, 156 runs: from 6 s (24 atoms, 12 k-points) to 17 s (40 atoms, 2×2×2 k-mesh) on 16 vCPUs (AMD EPYC), summing to 29 min.", "r²SCAN+rVV10 single point, 26 runs (24 atoms): from 12 s to 19 s (both of those: 2×2×2 k-mesh) on 4 vCPUs (Intel Xeon), summing to 7.1 min.", "r²SCAN DFPT permittivity and Born charges with their ground state (8 atoms, 80 k-points, further k-points of its own for the field's response): 57 s on 16 vCPUs (AMD EPYC).", "phono3py and FourPhonon, phonon Boltzmann transport with three-phonon scattering and randomly sampled four-phonon processes, after a fit of force constants to given forces (8 atoms, 1,377 three-phonon q-points): 6.8 min on 16 vCPUs (AMD EPYC).", "Together these used 10 vCPU-hours."]}}